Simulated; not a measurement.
{"reaction": "[AuCl(H₂O)] + Cl⁻ ⇌ [AuCl₂]⁻ + H₂O", "what": "Binding of Cl⁻, to give Au(I) with 2 × chloride, at a net charge of −1", "ligand": {"name": "chloride", "as_a_neutral_molecule": "HCl", "SMILES_without_its_movable_protons,_and_with_its_donors_numbered": "[Cl-:1]"}, "about": "An equilibrium in water at 25 °C and infinite dilution, of the sort that decides what wet etches, cleans and polishes dissolve and keep in solution. A complex here has one central atom, and is given in its lowest form found, with whatever number of bound waters that has. Ions and ligands are crossed to fill series, so many of these species would really precipitate, polymerise or react further, or form too slowly to be seen, and none of that is considered.", "series": ["Binding of Cl⁻, to give M(I) with 2 × chloride, at a net charge of −1", "Binding of L, with a charge of −1, to give Au(I) with 2 × L, at a net charge of −1", "Binding of Cl⁻, to give Au(I) with n × chloride, at a net charge of +1 − n"], "method": {"solvent": "There are two models of the water, both inside a continuum. The fuller one gives each solute 12 explicit outer waters, beyond any that are bound to its centre. The other has no outer waters. The continuum has no hydrogen bonds, and hydrates small or highly charged ions too weakly, so without outer waters a reaction that neutralises charge is often too favourable by many powers of ten.", "structures": "The learned potential OrbMol-v2, with a cheap continuum and corrections from DFT, searched the number of bound waters, the donors, the protons' places, the shape and the conformation. The lowest forms were then relaxed in B3LYP-D4 by PySCF, in C-PCM water with SMD's radii, with def2-SVP on H to F, def2-TZVP on heavier atoms (less the main groups' f functions), and diffuse functions on N, chalcogens and halogens. They were ranked by their free energy in ωB97M-V, the main method, less 8 kJ/mol for each bound water, which is our estimate of its gain from outer waters. The lowest was given outer waters, as were any close second and any likely form with one or two more bound waters, which may last only among outer ones. The lowest of those was then taken, by that method and the potential's vibrations, or by DFT's own where those were in doubt. It's used in every method. The model with no outer waters uses the form from which that cluster was begun, which needn't be its own lowest. Except under its clusters, a species is described below as it is with no outer waters.", "outer_waters": "The learned potential searched about 250 arrangements of the outer waters on that form, and B3LYP-D4 relaxed the whole of the likeliest cluster in which the solute keeps its protons and ligands. Its vibrations are from one-sided differences of DFT's forces, less the potential's estimate of their anharmonic error. A solute X has the chemical potential of X(H₂O)₁₂, less that of (H₂O)₁₂ at a twelfth of the liquid's concentration. One minimum so stands for the liquid's many arrangements. Bound waters may come off as it relaxes, which leaves more than 12 outer ones, and those further ones are subtracted at water's own chemical potential. The solute's conformation isn't searched again among the waters, so it may keep an inner hydrogen bond that they would really open. A free ligand, or an ion with only water's ligands, usually has the mean of two or three independent searches. Any CCSD(T) value with outer waters is ωB97M-V's, plus what CCSD(T) changes in the reaction without them, in which each proton is for this counted as H₃O⁺ less H₂O. There is none if a species has another form among the waters.", "free_energies": "All methods share the terms for nuclear motion: a rigid rotor with B3LYP-D4's unscaled harmonic vibrations, from differences of its forces, with Grimme's free-rotor entropy for modes under about 100 cm⁻¹. Small imaginary wavenumbers, which waters' nearly free turns often give, count as real. The terms include the spin's multiplicity and the symmetry number, which for a complex and its clusters is that of its donors on the nearest ideal polyhedron, halved if it's chiral and its ligand isn't. A linear complex has the whole molecule's, if that is larger. Other forms, conformers and orbital degeneracy aren't counted. Solutes are at 1 mol/L, and water is the pure liquid.", "energies": "Final energies are single points by PySCF, in the def2-TZVPD basis with density fitting, in SMD's continuum of water at 25 °C, with SMD18's radii for Br and I and at least 2 Å for each metal. Elements past Kr have def2's scalar-relativistic core potentials, and there is no other relativity, no spin–orbit coupling and no counterpoise correction. The second continuum is C-PCM, with 1.2 times the van der Waals radii (1.32 Å for H, and at least 2.4 Å for metals) and no surface tensions. The values in a vacuum are on the same structures. There most ions with two or more negative charges don't bind their last electrons, which only the basis holds in. CCSD(T) is a composite estimate of its basis limit in a vacuum, with ωB97M-V's solvation energy added: Hartree–Fock in quadruple zeta, MP2's correlation extrapolated from triple and quadruple zeta (both by PySCF), and Psi4's DLPNO-CCSD(T) less its local MP2 in triple zeta, with its normal cut-offs, but for a tight one on pairs and looser ones on triples. The bases are jun-cc-pV(n+d)Z for H, B to F and Al to Cl, cc-pwCVnZ for the d block, and aug-cc-pwCVnZ less its highest diffuse shell for the heavier p block, with core potentials from Cu on. The d block's outer cores and the heavier p block's d shells are correlated, and other cores are frozen. On 14 small reactions of ours, the local approximation was 0.014 eV (0.6% of their mean size) from canonical CCSD(T) on average, and at most 0.04 eV (3%), and bound every complex a little too weakly.", "water": "With outer waters, a water molecule's chemical potential is the step from (H₂O)₁₂ to (H₂O)₁₃, by the means of about 16 searches of each. Without them, it's that of one molecule in the continuum, at 55.34 mol/L.", "properties": "Charges, spins and Wiberg's bond orders are of ωB97M-V's orbitals in SMD, in intrinsic atomic orbitals that are built on the free atoms' Hartree–Fock orbitals. The frontier levels are that calculation's too, where the lowest empty one is often a diffuse state, and the dipole is about the centre of mass.", "tests": "Of 464 species that were searched again with twice the starts, 13 came out over 14 kJ/mol lower with outer waters, which is 2.5 powers of ten in a constant, and 13 as much higher. The largest fall was 25 kJ/mol. Of 925 searches of outer waters on ions that had several, 1 ended over 25 kJ/mol above their middle one, or the lower of two. Such a stray is left out, but wouldn't be noticed in a complex with a ligand, which nearly always has only one. In 189 reactions with no outer waters, ωB97M-V/def2-QZVPPD was 2.9 kJ/mol from the main method on average (4.2% of their free energies' mean size). In 189 reactions with no outer waters, ωB97M-V by Psi4 was 0.9 kJ/mol from the main method on average (1.3% of their free energies' mean size).", "runs": "The runs below include those on rival forms, whose warnings needn't apply to the forms that are used."}, "results": [{"model": "with 12 outer waters", "equation": "[AuCl(H₂O)] + Cl⁻ ⇌ [AuCl₂]⁻ + H₂O", "known_error": "Against 553 binding constants that were measured, or follow from measured constants, ωB97M-V's values with 12 outer waters were 2.5 powers of ten off on average (50% of their mean size), with a mean error of +1.8. The other methods' average misses were: PBE0-D3(BJ) 3.3, r²SCAN-D4 2.9, CCSD(T) 2.5 (on 131). Between like-charged cases that differ only in the ion or the ligand, the 2741 changes were off by 67% of their measured mean size, and 92% of the 1754 of a power of ten or more had the right sign. Within one oxidation state, the 2708 changes were off by 67% of their measured mean size, and 92% of the 1736 of a power of ten or more had the right sign. The check of ωB97M-V, whose marks were 2 powers of ten, 50% and 85%, was missed. For the 270 with a ligand that we class, like this one, as binding by one donor, the mean error was +0.3, with a standard deviation of 1.9. For the 16 with this case's charges, the mean error was −0.1, with a standard deviation of 2.0. For the 39 with this ligand, the mean error was −1.0, with a standard deviation of 2.0. Too few have this ion to give an error for those.", "scatter": "Independent searches of one solute's outer waters scatter by about 6 kJ/mol, which here is a standard deviation of about 1.5 in the value.", "log₁₀ K of binding": {"ωB97M-V": 6.1, "PBE0-D3(BJ)": 5.9, "r²SCAN-D4": 5.3, "CCSD(T)": 7.4}, "agreement": "The 4 methods agree in sign, and span 2.1, or 34% of ωB97M-V's value. They share the structures and the model of the water, whose errors aren't in that spread."}, {"model": "with no outer waters", "equation": "[AuCl(H₂O)] + Cl⁻ ⇌ [AuCl₂]⁻ + H₂O", "known_error": "Against 553 binding constants that were measured, or follow from measured constants, ωB97M-V's values with no outer waters were 9.3 powers of ten off on average (185% of their mean size), with a mean error of +9.3. The other methods' average misses were: PBE0-D3(BJ) 10.0, r²SCAN-D4 10.1, LC-ωPBE-D3(BJ) 10.4, CCSD(T) 9.1 (on 188). Between like-charged cases that differ only in the ion or the ligand, the 2741 changes were off by 121% of their measured mean size, and 93% of the 1754 of a power of ten or more had the right sign. Within one oxidation state, the 2708 changes were off by 120% of their measured mean size, and 93% of the 1736 of a power of ten or more had the right sign. The check of ωB97M-V, whose marks were 2 powers of ten, 50% and 85%, was missed. For the 270 with a ligand that we class, like this one, as binding by one donor, the mean error was +6.9, with a standard deviation of 5.1. For the 16 with this case's charges, the mean error was +8.7, with a standard deviation of 4.2. For the 39 with this ligand, the mean error was +8.3, with a standard deviation of 4.2. Too few have this ion to give an error for those.", "log₁₀ K of binding": {"ωB97M-V": 14.1, "PBE0-D3(BJ)": 15.3, "r²SCAN-D4": 15.2, "LC-ωPBE-D3(BJ)": 14.7, "CCSD(T)": 15.4}, "agreement": "The 5 methods agree in sign, and span 1.3, or 9% of ωB97M-V's value. They share the structures and the model of the water, whose errors aren't in that spread.", "in_another_continuum": {"ωB97M-V in C-PCM": 12.4}}], "free_energy's_parts_kJ_per_mol": {"ωB97M-V energy in a vacuum": -205.6, "ωB97M-V SMD solvation": 124.6, "B3LYP-D4 nuclear motion, with spin and symmetry": 0.3, "total with no outer waters": -80.6, "ωB97M-V change to the model with outer waters": 45.5, "total with 12 outer waters": -35.1}, "species": [{"species": "[AuCl(H₂O)]", "spin": "singlet", "coordination_number": 2, "shape": "linear", "opposite_each_other": ["Cl and H₂O"], "bonds_to_the_centre": [{"donor": "Cl", "B3LYP-D4_lengths_Å": [2.28], "ωB97M-V_bond_orders": [0.53]}, {"donor": "H₂O", "B3LYP-D4_lengths_Å": [2.119], "ωB97M-V_bond_orders": [0.25]}], "ωB97M-V_charges_e": {"Au": 0.47, "Cl": -0.64, "H₂O": 0.17}, "most_positive_proton": {"on": "O", "ωB97M-V_charge_e": 0.45, "B3LYP-D4_bond_length_Å": 0.974}, "ωB97M-V_levels_eV": {"highest filled": -9.771, "lowest empty": 0.602}, "ωB97M-V_dipole_D": 10.57, "ωB97M-V_SMD_solvation_energy_kJ_per_mol": -81.8, "CCSD_T1_diagnostic": 0.0144, "B3LYP-D4_zero_point_energy_kJ_per_mol": 67.8, "symmetry_number": 1, "searched": {"relaxations by the learned potential": 264, "constitutions ranked by DFT": 5, "forms that DFT began to relax": 6}, "its_clusters_with_outer_waters": [{"hydrogen_bonds_given_to_the_outer_waters": 2, "hydrogen_bonds_taken_from_them": 2, "ωB97M-V_charge_on_them_e": 0.12, "B3LYP-D4_bonds_to_the_centre_Å": {"Cl": [2.293], "H₂O": [2.075]}, "ωB97M-V_chemical_potential_less_that_with_no_outer_waters_kJ_per_mol": -1.6}]}, {"species": "Cl⁻", "spin": "singlet", "ωB97M-V_most_negative_donor's_charge_e": -1.0, "ωB97M-V_levels_eV": {"highest filled": -8.9, "lowest empty": 2.17}, "ωB97M-V_dipole_D": 0.0, "ωB97M-V_SMD_solvation_energy_kJ_per_mol": -269.7, "CCSD_T1_diagnostic": 0.0066, "B3LYP-D4_zero_point_energy_kJ_per_mol": 0.0, "symmetry_number": 1, "its_clusters_with_outer_waters": [{"hydrogen_bonds_given_to_the_outer_waters": 0, "hydrogen_bonds_taken_from_them": 4, "ωB97M-V_charge_on_them_e": -0.25, "ωB97M-V_chemical_potential_less_that_with_no_outer_waters_kJ_per_mol": -32.2}, {"hydrogen_bonds_given_to_the_outer_waters": 0, "hydrogen_bonds_taken_from_them": 4, "ωB97M-V_charge_on_them_e": -0.27, "ωB97M-V_chemical_potential_less_that_with_no_outer_waters_kJ_per_mol": -30.5}, {"hydrogen_bonds_given_to_the_outer_waters": 0, "hydrogen_bonds_taken_from_them": 4, "ωB97M-V_charge_on_them_e": -0.26, "ωB97M-V_chemical_potential_less_that_with_no_outer_waters_kJ_per_mol": -31.9}]}, {"species": "[AuCl₂]⁻", "spin": "singlet", "coordination_number": 2, "shape": "linear", "bonds_to_the_centre": [{"donor": "Cl", "B3LYP-D4_lengths_Å": [2.321, 2.321], "ωB97M-V_bond_orders": [0.43, 0.43]}], "ωB97M-V_charges_e": {"Au": 0.37, "Cl, on average": -0.69}, "ωB97M-V_levels_eV": {"highest filled": -9.172, "lowest empty": 0.998}, "ωB97M-V_dipole_D": 0.02, "ωB97M-V_SMD_solvation_energy_kJ_per_mol": -196.0, "CCSD_T1_diagnostic": 0.0135, "B3LYP-D4_zero_point_energy_kJ_per_mol": 4.9, "B3LYP-D4_symmetric_stretch_of_the_bonds_to_the_centre_cm⁻¹": 300, "symmetry_number": 2, "searched": {"relaxations by the learned potential": 264, "constitutions ranked by DFT": 4, "forms that DFT began to relax": 6}, "B3LYP-D4_harmonic_wavenumbers_cm⁻¹": "96 96 300 322", "B3LYP-D4_atoms_Å": "Au 0.000 0.000 0.000; Cl 1.049 0.169 -2.064; Cl -1.041 -0.173 2.067", "its_clusters_with_outer_waters": [{"hydrogen_bonds_given_to_the_outer_waters": 0, "hydrogen_bonds_taken_from_them": 5, "ωB97M-V_charge_on_them_e": -0.19, "B3LYP-D4_bonds_to_the_centre_Å": {"Cl": [2.324, 2.326]}, "ωB97M-V_chemical_potential_less_that_with_no_outer_waters_kJ_per_mol": 3.3}], "the_first_cluster's_B3LYP-D4_atoms_Å": "Au 0.000 0.000 0.000; Cl -0.165 -1.257 -1.950; Cl 0.078 1.337 1.900; O -3.647 -1.705 0.804; H -3.654 -1.023 0.097; H -4.597 -1.877 1.022; O -4.365 1.560 2.891; H -3.968 1.975 2.094; H -3.754 0.803 3.060; O -1.864 -3.579 -0.188; H -1.314 -2.997 -0.741; H -2.539 -2.968 0.190; O -2.461 4.234 -1.221; H -2.749 3.672 -1.973; H -1.483 4.115 -1.199; O -6.789 0.511 2.258; H -5.906 0.919 2.468; H -7.144 1.039 1.527; O -2.541 -0.537 3.031; H -2.885 -0.983 2.217; H -1.729 -0.083 2.743; O 0.246 3.549 -1.158; H 0.318 3.017 -0.349; H 0.121 2.888 -1.883; O -3.331 0.295 -1.174; H -2.468 -0.088 -1.407; H -3.125 0.987 -0.492; O -3.074 2.258 -3.135; H -3.328 1.514 -2.540; H -3.678 2.217 -3.893; O -0.317 1.857 -3.271; H -0.208 0.930 -2.993; H -1.293 1.984 -3.317; O -6.287 -2.044 1.447; H -6.414 -2.619 2.218; H -6.511 -1.131 1.765; O -2.882 2.290 0.650; H -1.997 2.131 1.026; H -2.771 3.066 0.042"}], "run_times": ["a search by a learned potential (OrbMol-v2, with a cheap continuum), with single points by B3LYP-D4 in C-PCM water in PySCF, 3 runs (3 to 5 atoms): 18 to 40 s each on 8 vCPUs (AMD EPYC, Intel Xeon).", "relaxation of the likeliest forms by B3LYP-D4 in C-PCM water, in PySCF, 5 runs (3 to 8 atoms): 17 to 124 s each on 4 vCPUs (AMD EPYC).", "a search by a learned potential (OrbMol-v2, with a cheap continuum), with single points and forces by B3LYP-D4 in C-PCM water in PySCF, 2 runs (6 to 8 atoms): 50 to 55 s each on 8 vCPUs (AMD EPYC).", "vibrations by B3LYP-D4 in C-PCM water, in PySCF, 3 runs (3 to 5 atoms): 5 to 37 s each on 4 vCPUs (AMD EPYC).", "def2-TZVPD single points in PySCF, in four functionals in SMD water, and in ωB97M-V also in C-PCM and a vacuum, 4 runs (1 to 5 atoms): 9 to 62 s each on 4 vCPUs (AMD EPYC).", "a search for forms with more bound waters by a learned potential (OrbMol-v2, with a cheap continuum), with single points by B3LYP-D4 in C-PCM water in PySCF, 2 runs (6 to 8 atoms): 19 to 22 s each on 8 vCPUs (AMD EPYC).", "a search of outer waters by a learned potential (OrbMol-v2, with a cheap continuum), 5 runs (37 to 41 atoms): 419 to 662 s each on 32 vCPUs (AMD EPYC).", "relaxation with outer waters by B3LYP-D4 in C-PCM water, in PySCF, 5 runs (37 to 41 atoms): 310 to 744 s each on 16 vCPUs (AMD EPYC, Intel Xeon).", "vibrations with outer waters by B3LYP-D4 in C-PCM water, in PySCF, 5 runs (37 to 41 atoms): 642 to 2,375 s each on 32 vCPUs (AMD EPYC, Intel Xeon).", "def2-TZVPD single points in PySCF, in three functionals in SMD water, 5 runs (37 to 41 atoms): 535 to 887 s each on 8 vCPUs (AMD EPYC, Intel Xeon).", "single point by B3LYP-D4 in C-PCM water, in PySCF (1 atoms): 11 s on 4 vCPUs (AMD EPYC)."]}